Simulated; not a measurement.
{"formula": "BaSr2Au6", "space_group": "P6/mmm", "property": "electric field gradients and quadrupole couplings", "method": {"name": "r²SCAN", "program": "dft", "known_error": "These runs use's own PAW data, which differ from the ground state's."}, "notes": ["The gradients are for atoms at rest. Vzz is the tensor's principal value of largest size. A coupling is the size of eQVzz/h, for the isotope's tabulated quadrupole moment Q (Stone, IAEA, INDC(NDS)-0833, 2021).", "Spin–orbit coupling is left out, which can move the gradients at and beside Au. In our tests it moved some heavy elements' by next to nothing, and Bi's in Bi₂Se₃ by over half."], "caution": "Some of these results are doubtful; see the notes after them.", "values": {"sites": {"Ba": {"Vzz_1e21_V_per_m2": 1.34, "asymmetry": 0.0, "isotope": "137Ba", "quadrupole_coupling_size_MHz": 7.67, "highest_NQR_line_MHz": 3.84}, "Sr": {"Vzz_1e21_V_per_m2": -0.71, "asymmetry": 0.0, "isotope": "87Sr", "quadrupole_coupling_size_MHz": 5.22, "highest_NQR_line_MHz": 0.871}, "Au": {"Vzz_1e21_V_per_m2": 27.0, "asymmetry": 0.18, "Vzz_axis": "along c", "isotope": "197Au", "quadrupole_coupling_size_MHz": 357, "highest_NQR_line_MHz": 179}}}, "structure": {"cell": {"a": 8.265, "c": 4.037}, "sites": [["Ba", "1a", 0, 0, 0], ["Sr", "2c", "1/3", "2/3", 0], ["Au", "6k", 0.3353, 0, 0.5]], "relaxed_in": "r²SCAN", "starting_structure": "a calculated one from the Alexandria database"}, "ground_state": {"method": "r²SCAN", "program": "dft", "energy_above_hull_meV_per_atom": 10, "magnetic_order": "none"}, "notes_on_the_results": {"notes": ["By Löwdin's projections in the DFT code, Au's d orbitals hold 9.75 electrons, and dxy + dx²−y² − (dxz + dyz)/2 − dz² is −0.02, with z along the axis of Vzz. These counts move charge from anions to cations, so they compare only between sites with like neighbours, and to about 0.03 electron. A positive imbalance makes Vzz more positive, but uneven p orbitals, which aren't counted, often outweigh it.", "The gradient at Au is less sure than the known error says. Those of linear gold(I) were 11 to 38% too small, and those of square-planar gold(III) up to 1.9 mm/s off, most of all where the measured one is near zero.", "At Ba and Sr, a coarser mesh of k-points may change the gradient by up to a quarter, or by 0.04 × 10²¹ V/m² where it is small."]}, "run_times": {"this_property": ["r²SCAN single point with electric field gradients (9 atoms, 2,000 k-points): 2.4 min on 4 vCPUs (Intel Xeon).", "r²SCAN single point with electric field gradients on a coarser k-mesh as a check (9 atoms, 1,024 k-points): 69 s on 4 vCPUs (Intel Xeon).", "r²SCAN single point (9 atoms, 432 k-points): 29 s on 4 vCPUs (AMD EPYC).", "Together these used 16 vCPU-minutes."]}}